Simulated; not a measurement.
{"formula": "CuFeIrO6", "space_group": "C2/c", "property": "Mössbauer parameters", "of": {"nucleus": "193Ir"}, "method": {"name": "r²SCAN", "program": "dft", "known_error": "These runs use the DFT code's usual PAW data, as the ground state did."}, "notes": ["The hyperfine field rests on the calculated magnetic order, leaves out its orbital and dipolar parts, which can be as large, and isn't given as a value. It has hardly been tested at this nucleus, and may be several times off.", "Spin–orbit coupling is left out, which can move the gradients at and beside Ir. In our tests it moved some heavy elements' by next to nothing, and Bi's in Bi₂Se₃ by over half.", "The gradients are those of the magnetic state, whose order, uneven filling of the orbitals or slight distortion can give a site a gradient or an asymmetry that the structure's symmetry forbids.", "The gradient at Ir depends on how its open d shell is filled, which spin–orbit coupling, left out here, can change. In our tests on four salts of Fe with nearly degenerate d orbitals, the splittings were mostly 1.6 to 3 times too large.", "The remaining notes are on the crystal's structure and ground state.", "A non-collinear magnetic order, of which none was calculated, may be lower.", "The ground state's band edges weren't searched for again with spin–orbit coupling, so its gap with that may be too wide. The ground state's two gaps alone don't show whether spin–orbit coupling has inverted the bands.", "The magnetic orders were compared without spin–orbit coupling, which is strong on Ir, and can change which is lowest.", "r²SCAN+U can choose the wrong magnetic order, or give one to a crystal that really has none.", "Where Cu is beyond divalent, the gap and the moments can be false: r²SCAN with a U gave both to LaCuO₃, whose films are paramagnetic metals (Wang et al., arXiv:2504.07369, 2025).", "With a U, an order of the d orbitals can distort a crystal far more than it really does."], "caution": "The crystal's structure or ground state is in some doubt; see the notes after the results.", "structure": {"cell": {"a": 5.174, "b": 8.391, "c": 8.71, "beta": 92.83}, "sites": [["Cu", "4a", 0, 0, 0], ["Fe", "4e", 0, 0.3326, 0.25], ["Ir", "4e", 0, 0.6729, 0.25], ["O", "8f", 0.1269, 0.5, 0.1318], ["O", "8f", 0.1551, 0.1679, 0.6269], ["O", "8f", 0.1691, 0.176, 0.1347]], "relaxed_in": "r²SCAN+U (U = 3 eV on Cu and 2.5 eV on Fe)", "starting_structure": "a calculated one from the Alexandria database"}, "values": {"sites": {"Ir": {"isomer_shift_mm_per_s": 0.64, "quadrupole_splitting_mm_per_s": 2.27, "Vzz_1e21_V_per_m2": 13.9, "asymmetry": 0.6, "Vzz_axis": "at 81° to its shortest bond (to O)", "contact_hyperfine_field_T": null}}}, "ground_state": {"method": "r²SCAN+U", "program": "dft", "energy_above_hull_meV_per_atom": 131, "magnetic_order": "antiferromagnetic", "kind_of_order_is_decided_in_this_method": false}, "notes_on_the_results": {"notes": ["The parameters are for atoms at rest. Velocities are for the γ ray of 73 keV. They are calculated without the U, on the structure and in the magnetic order that r²SCAN+U gave. The splitting has the sign of eQVzz, for the ground level's tabulated quadrupole moment Q of +751 mb (Stone, IAEA, INDC(NDS)-0833, 2021).", "At Ir the calculation gives a contact hyperfine field of size 61.2 T.", "By Löwdin's projections in the DFT code, Ir's d orbitals hold 6.63 electrons, and dxy + dx²−y² − (dxz + dyz)/2 − dz² is +0.01, with z along the axis of Vzz. These counts move charge from anions to cations, so they compare only between sites with like neighbours, and to about 0.03 electron. A positive imbalance makes Vzz more positive, but uneven p orbitals, which aren't counted, often outweigh it.", "The isomer shift is against Ir metal, from the density at the nucleus by a straight line that is fitted to the measured shifts of 7 sites. So few sites make the known error itself unsure, and five of them are complex ions, which we calculated in salts of our own choice.", "The remaining notes are on the crystal's structure and ground state.", "The crystal's relaxation began in space group P-31c with 18 atoms in the primitive cell, and didn't keep that symmetry.", "The magnetic order is undecided, since the runs disagree on how the lowest states rank.", "Against the structure on which the magnetic orders were first compared, the lowest one's relaxation strains the crystal by up to 2.6% and shifts atoms by up to 0.09 Å.", "The electrons with a U may settle in several states, and this is the lowest that a search found in this cell.", "The crystal has moments on Ir, which has no U, and in our tests on such compounds so narrow a gap in r²SCAN+U was typically a seventh of HSE06's."]}, "run_times": {"this_property": ["r²SCAN single point with electric field gradients (36 atoms, 252 k-points, spin-polarised): 4.1 min on 16 vCPUs (Intel Xeon).", "r²SCAN single point with electric field gradients on a coarser k-mesh as a check (36 atoms, 144 k-points, spin-polarised): 2.3 min on 16 vCPUs (Intel Xeon).", "r²SCAN single point, 3 runs (36 atoms, spin-polarised): from 58 s (24 k-points) to 7.1 min (224 k-points) on 16 vCPUs (Intel Xeon), summing to 14 min.", "Together these used 5.5 vCPU-hours."]}}